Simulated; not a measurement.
{"formula": "Re", "space_group": "P6_3/mmc", "property": "phonon spectrum", "method": {"name": "harmonic phonons by finite displacements in r²SCAN", "program": "The DFT code for the forces and phonopy 4.13 for the interpolation, with our own scripts for the force constants and sums", "known_error": "In our tests on crystals that r²SCAN makes metals without moments, the entropy at 298 K was typically 2% from the measured one and at worst 13% too low (13 crystals), the highest optical frequency at Γ, without any longitudinal shift, typically 4% and at worst 14% (14), and the zone's boundary wasn't tested."}, "notes": ["The force constants are from frozen waves at 12 distinct wavevectors, on a superlattice that is at least 11 Å across.", "The electrons are smeared by 0.15 eV, which weakens any anomaly that comes from the Fermi surface.", "The sums over the modes are given whether or not the crystal survives to each temperature, and leave out anharmonicity, thermal expansion and the electrons' part.", "The k-points can move a metal's low modes far: in our tests a denser mesh raised one by half in one metal, and made a large imaginary one real in another.", "An instability that the Fermi surface causes between the calculated wavevectors could be missed, as could a weak one to a uniform strain.", "The Debye temperature is that of a Debye spectrum with the same mean frequency, and can lie far from the usual one, which rests on the sound waves.", "The dispersion's lines are in the reciprocal axes of the conventional cell, and run from Γ up to the wave that doubles the primitive cell. A point with * is interpolated, which is least sure for the lowest branches, and can make a real mode imaginary.", "The values leave out spin–orbit coupling."], "caution": "The crystal's structure or ground state is in some doubt; see the notes after the results.", "structure": {"cell": {"a": 2.758, "c": 4.462}, "sites": [["Re", "2c", "1/3", "2/3", 0.25]], "relaxed_in": "r²SCAN", "starting_structure": "a measured one from the Crystallography Open Database"}, "values": {"has_imaginary_modes": false, "highest_frequency_cm-1": 205, "optical_frequencies_at_gamma_cm-1": [45, 114, 114], "frequencies_at_zone_boundary_cm-1": {"A": [81, 81, 81, 81, 167, 167], "L": [95, 95, 126, 126, 191, 191], "M": [107, 114, 114, 171, 195, 204]}, "dispersion_cm-1": {"(ζ, 0, 0)": {"ζ = 0": [0, 0, 0, 45, 114, 114], "ζ = 1/8*": [50, 51, 87, 88, 109, 130], "ζ = 1/4": [85, 89, 105, 135, 151, 165], "ζ = 3/8*": [105, 106, 111, 163, 184, 194], "ζ = 1/2": [107, 114, 114, 171, 195, 204]}, "(ζ, ζ, 0)": {"ζ = 0": [0, 0, 0, 45, 114, 114], "ζ = 1/6*": [97, 103, 116, 141, 162, 167], "ζ = 1/4": [119, 127, 139, 153, 183, 184], "ζ = 1/3*": [129, 143, 143, 148, 184, 184], "ζ = 1/2": [107, 114, 114, 171, 195, 204]}, "(0, 0, ζ)": {"ζ = 0": [0, 0, 0, 45, 114, 114], "ζ = 1/8*": [27, 27, 57, 105, 113, 113], "ζ = 1/4": [49, 49, 103, 109, 109, 165], "ζ = 3/8*": [65, 65, 98, 98, 137, 183], "ζ = 1/2": [81, 81, 81, 81, 167, 167]}}, "density_of_states": {"bin_width_cm-1": 20, "percent_of_modes": [0, 0, 1, 3, 10, 24, 18, 13, 10, 19, 1]}, "mean_frequency_cm-1": 136, "debye_temperature_of_the_mean_frequency_K": 262, "widest_gap_cm-1": 0, "zero_point_energy_meV_per_atom": 25.4, "vibrational_free_energy_meV_per_atom": {"50 K": 25, "100 K": 21, "200 K": -1, "298 K": -34, "600 K": -179, "1000 K": -431}, "vibrational_entropy_J_per_K_mol_atoms": {"50 K": 3.5, "100 K": 13.0, "200 K": 27.5, "298 K": 36.9, "600 K": 54.0, "1000 K": 66.6}, "isochoric_heat_capacity_J_per_K_mol_atoms": {"50 K": 8.7, "100 K": 18.2, "200 K": 22.9, "298 K": 24.0, "600 K": 24.7, "1000 K": 24.9}, "isochoric_specific_heat_at_298_K_J_per_g_K": 0.129, "mean_on_site_force_constant_N_per_m": {"Re": 219}, "rms_displacement_along_one_axis_at_298_K_Å": {"Re": 0.053}, "rms_displacement_along_one_axis_at_0_K_Å": {"Re": 0.027}, "rms_displacement_by_axis_at_298_K_Å": {"Re": {"c": 0.057, "perpendicular to c": 0.051}}}, "measured": ["The measured heat capacity is 25.5 J/(K·mol of atoms), at 298.15 K, from a thermochemical table (quoted by the CRC Handbook of Chemistry and Physics, 2000).", "The measured standard entropy is 36.9 J/(K·mol of atoms), at 298.15 K, from a thermochemical table (quoted by the CRC Handbook of Chemistry and Physics, 2000).", "A measured heat capacity is at constant pressure, and so tends to lie above one at constant volume. It also includes any share of the spins and of the conduction electrons.", "A measured entropy includes any share of the spins and of the conduction electrons, and what expansion adds, which a value at a fixed volume leaves out.", "Measured: Debye temperature 430 K (low-temperature value).", "Measured: Debye temperature 430 K (calorimetric, low-temperature limit).", "Measured: Debye temperature 430 K (hcp).", "Measured: heat capacity 25.7 J/(mol K) (hexagonal, 298 K).", "Measured: heat capacity 25 J/(mol K) (hcp).", "Measured: heat capacity 25.7 J/(mol K) (hcp, 293 K).", "Measured: standard entropy 37.2 J/(mol K), or 37.2 J/(K·mol of atoms) (hcp, 298 K, marked uncertain).", "Measured: standard entropy 36.9 J/(mol K) (298 K).", "Measured: standard entropy 37 J/(mol K) (298 K)."], "ground_state": {"method": "r²SCAN", "program": "dft", "energy_above_hull_meV_per_atom": 0, "magnetic_order": "none"}, "notes_on_the_results": {"notes": ["The zone's boundary is listed only where a wave doubles the cell. The softest mode there moves the atoms mostly perpendicular to c.", "The spectrum has no gap wider than 6 cm⁻¹.", "The remaining notes are on the crystal's structure and ground state.", "Learned potentials relaxed some other structures of this formula and put them higher, and DFT didn't calculate them, so one may still be lower."]}, "run_times": {"this_property": ["r²SCAN single point (2 atoms, 9,216 k-points): 4 s on 4 vCPUs (AMD EPYC).", "r²SCAN single point, 15 runs: from 9 s (2 atoms, 9,216 k-points) to 85 s (8 atoms, 2,304 k-points) on 16 vCPUs, summing to 12 min.", "phonopy, phonon spectrum and thermal properties from given force constants (2 atoms): 2 s on 4 vCPUs (Intel Xeon).", "phonopy, phonon density of states from given force constants (2 atoms): 2 s on 4 vCPUs (Intel Xeon).", "phonopy, phonon dispersion from given force constants (2 atoms): 3 s on 4 vCPUs (Intel Xeon).", "Together these used 3.1 vCPU-hours."]}}